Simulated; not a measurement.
{"formula": "Ti5Se4", "space_group": "I4/m", "property": "Raman spectrum", "method": {"name": "harmonic modes at Γ, from force constants by displacements in r²SCAN", "program": "The DFT code, with our own scripts for the modes and their symmetries", "known_error": "In our tests on 8 metals, half of 23 measured Raman lines were met within 2.1%, but three were 13 to 15% off."}, "notes": ["The lines' areas aren't calculated.", "The magnetic order has less symmetry than the atoms, and the modes are averaged over its domains, so any splitting that it causes is left out.", "Scattering by magnons is left out.", "The k-points can move a metal's low modes far: in our tests a denser mesh raised one by half in one metal, and made a large imaginary one real in another."], "caution": "Some of these results are doubtful; see the notes after them.", "values": {"lines_allowed_by_symmetry": 10, "strongest_line_cm-1": null, "strongest_line_percent_of_area": null, "strongest_line_efficiency_1e-9_per_cm_per_sr": null, "total_efficiency_1e-9_per_cm_per_sr": null, "lines": [{"frequency_cm-1": 105, "symmetry": "Ag", "kinetic_energy_and_motion": "Se 64%, Ti 36%"}, {"frequency_cm-1": 110, "symmetry": "Bg", "kinetic_energy_and_motion": "Se 73%, Ti 27%"}, {"frequency_cm-1": 128, "symmetry": "Eg", "kinetic_energy_and_motion": "Se 79%, Ti 21%"}, {"frequency_cm-1": 166, "symmetry": "Bg", "kinetic_energy_and_motion": "Ti 89%"}, {"frequency_cm-1": 175, "symmetry": "Ag", "kinetic_energy_and_motion": "Se 92%"}, {"frequency_cm-1": 190, "symmetry": "Bg", "kinetic_energy_and_motion": "Se 93%"}, {"frequency_cm-1": 240, "symmetry": "Ag", "kinetic_energy_and_motion": "Ti 66%, Se 34%; stretches Ti–Se"}, {"frequency_cm-1": 245, "symmetry": "Eg", "kinetic_energy_and_motion": "Ti 79%, Se 21%; stretches Ti–Se"}, {"frequency_cm-1": 263, "symmetry": "Ag", "kinetic_energy_and_motion": "Ti 90%; stretches Ti–Se"}, {"frequency_cm-1": 270, "symmetry": "Bg", "kinetic_energy_and_motion": "Ti 78%, Se 22%; stretches Ti–Se"}], "optical_modes_by_where_symmetry_allows_them": {"Raman": "4Ag + 4Bg + 2Eg", "infrared": "2Au + 4Eu", "neither Raman nor infrared": "2Bu"}}, "structure": {"cell": {"a": 9.73, "c": 3.509}, "sites": [["Ti", "2a", 0, 0, 0], ["Ti", "8h", 0.3064, 0.3761, 0], ["Se", "8h", 0.0607, 0.2702, 0]], "relaxed_in": "r²SCAN", "starting_structure": "a calculated one from the Materials Project"}, "ground_state": {"method": "r²SCAN", "program": "dft", "energy_above_hull_meV_per_atom": 0, "magnetic_order": "antiferromagnetic", "kind_of_order_is_decided_in_this_method": false}, "notes_on_the_results": {"notes": ["In r²SCAN the crystal has no gap, so any laser would be in resonance.", "A separate calculation of its harmonic spectrum, by frozen waves, found no imaginary mode at its own wavevectors.", "The remaining notes are on the crystal's structure and ground state.", "The magnetic order is undecided, since the lowest states are too close to rank with confidence. Only some starts reach its moments, and DFT often gives such a metal moments that the real one lacks, so this one's may not be real.", "In its magnetic order, a distortion strains the crystal by up to 1.4% and shifts atoms by up to 0.05 Å, which is averaged out in the structure that is given."]}, "run_times": {"this_property": ["r²SCAN finite-difference Γ-point phonons with their ground state (18 atoms, 320 k-points, spin-polarised): 3.6 h on 16 vCPUs (Intel Xeon)."]}}